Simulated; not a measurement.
{"formula": "Rb6HgSe4", "space_group": "P6_3mc", "property": "effective masses", "method": {"name": "r²SCAN+rVV10 without spin–orbit coupling or phonons, as the bare bands' conductivity masses, averaged over each edge's carriers at 300 K", "program": "The DFT code and BoltzTraP2 26.3.1", "known_error": "We have no test on bands as narrow as its holes', whose masses depend strongly on the functional, and whose real carriers often hop as small polarons, while in our tests the electrons' masses of 12 semiconductors were 8% off HSE06's."}, "notes": ["A carrier's mass is the harmonic mean over directions.", "The distance to the next band is the least at one k-point, among the states within 0.1 eV of the edge.", "Spin–orbit coupling on its heavy atoms can change the masses markedly.", "The remaining notes are on the crystal's structure and ground state.", "The gap in r²SCAN+rVV10 is typically 20 to 30% too narrow, by our tests."], "structure": {"cell": {"a": 10.73, "c": 8.102}, "sites": [["Rb", "6c", 0.1494, 0.8506, 0], ["Rb", "6c", 0.4756, 0.5244, 0.3185], ["Hg", "2b", "1/3", "2/3", 0.6949], ["Se", "2b", "1/3", "2/3", 0.0345], ["Se", "6c", 0.1931, 0.8069, 0.595]], "relaxed_in": "r²SCAN+rVV10", "starting_structure": "a calculated one from the Materials Project"}, "values": {"electron_mass_mₑ": 0.33, "electron_masses_by_direction_mₑ": {"in the ab plane": 0.32, "along c": 0.37}, "electron_density_of_states_mass_mₑ": 0.32, "effective_density_of_conduction_states_at_300_K_per_cm3": 4.5e+18, "conduction_bottom_at": "Γ", "distance_to_the_next_conduction_band_eV": 0.96, "hole_mass_mₑ": 3.3, "hole_masses_by_direction_mₑ": {"in the ab plane": 10, "along c": 1.4}, "hole_density_of_states_mass_mₑ": 4.0, "effective_density_of_valence_states_at_300_K_per_cm3": 2e+20, "valence_top_at": "Γ", "distance_to_the_next_valence_band_eV": 0.0}, "ground_state": {"method": "r²SCAN+rVV10", "program": "dft", "energy_above_hull_meV_per_atom": 0, "magnetic_order": "none"}, "run_times": {"this_property": ["r²SCAN+rVV10 single point with band energies, 6 runs (22 atoms, 3×3×3 k-mesh): from 13 s (bands at 12 k-points) to 2.0 min (bands at 320 k-points) on 16 vCPUs (AMD EPYC), summing to 5.8 min.", "r²SCAN+rVV10 single point with band energies (22 atoms, 3×3×3 k-mesh, bands at 1 k-point): 27 s on 4 vCPUs (AMD EPYC).", "BoltzTraP2, band interpolation and Boltzmann transport (22 atoms, 13 bands, 99 irreducible k-points): 6 s on 4 vCPUs (AMD EPYC).", "Together these used 96 vCPU-minutes."]}}